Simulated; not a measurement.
{"formula": "Ni3Mn2V(PO4)6", "space_group": "P1", "property": "electric field gradients and quadrupole couplings", "method": {"name": "r²SCAN+U (U = 2.4 eV on Ni, 1.7 eV on Mn and 1 eV on V)", "program": "our DFT code", "known_error": "In our tests on 74 crystals, none a known magnet or with a U, 83 quadrupole couplings lay typically 10% from the measured ones, but small ones can be far off, and in four salts with nearly degenerate d orbitals Fe's Mössbauer splittings were mostly 1.6 to 3 times too large."}, "notes": ["The gradients are for atoms at rest. Vzz is the tensor's principal value of largest size. A coupling is the size of eQVzz/h, for the isotope's tabulated quadrupole moment Q (Stone, IAEA, INDC(NDS)-0833, 2021). A site's number counts its element's sites in the structure's order.", "The gradients are those of the magnetic state, whose order, uneven filling of the orbitals or slight distortion can give a site a gradient or an asymmetry that the structure's symmetry forbids. Where it makes a site's atoms differ, the largest is given. An NQR line leaves out the hyperfine field of that order, which would split it.", "The remaining notes are on the crystal's structure and ground state.", "In our tests on oxides, the gap in r²SCAN with a U missed measured ones by 0.5 eV on average, and was about as often too wide as too narrow.", "r²SCAN+U can choose the wrong magnetic order, or give one to a crystal that really has none.", "With a U, an order of the d orbitals can distort a crystal far more than it really does."], "caution": "Some of these results are doubtful; see the notes after them.", "structure": {"cell": {"a": 8.204, "b": 8.206, "c": 8.529, "alpha": 118.18, "beta": 92.62, "gamma": 117.43}, "sites": [["Ni", "1a", 0, 0, 0], ["Ni", "1a", 0.2225, 0.5784, 0.7977], ["Ni", "1a", 0.7249, 0.579, 0.3001], ["Mn", "1a", 0.3634, 0.2896, 0.6538], ["Mn", "1a", 0.8544, 0.2849, 0.1429], ["V", "1a", 0.5059, 0.9874, 0.4902], ["P", "1a", 0.1157, 0.8089, 0.6123], ["P", "1a", 0.3126, 0.4932, 0.1102], ["P", "1a", 0.415, 0.0761, 0.1837], ["P", "1a", 0.6139, 0.7717, 0.6882], ["P", "1a", 0.816, 0.4903, 0.8946], ["P", "1a", 0.9115, 0.0789, 0.3962], ["O", "1a", 0.066, 0.9457, 0.7652], ["O", "1a", 0.1094, 0.3428, 0.1071], ["O", "1a", 0.1111, 0.2518, 0.5564], ["O", "1a", 0.189, 0.6885, 0.6493], ["O", "1a", 0.2515, 0.1042, 0.1556], ["O", "1a", 0.2751, 0.9796, 0.5727], ["O", "1a", 0.305, 0.456, 0.9173], ["O", "1a", 0.3687, 0.7359, 0.2673], ["O", "1a", 0.3902, 0.8638, 0.0373], ["O", "1a", 0.4477, 0.12, 0.3886], ["O", "1a", 0.4552, 0.591, 0.7084], ["O", "1a", 0.4664, 0.4695, 0.1769], ["O", "1a", 0.5265, 0.8694, 0.6137], ["O", "1a", 0.6065, 0.3013, 0.732], ["O", "1a", 0.6207, 0.2605, 0.2102], ["O", "1a", 0.6903, 0.6647, 0.5456], ["O", "1a", 0.7436, 0.0898, 0.4767], ["O", "1a", 0.7591, 0.9738, 0.8827], ["O", "1a", 0.8026, 0.4468, 0.0565], ["O", "1a", 0.8372, 0.7033, 0.9533], ["O", "1a", 0.8687, 0.8535, 0.3179], ["O", "1a", 0.9043, 0.1333, 0.2474], ["O", "1a", 0.9582, 0.62, 0.4132], ["O", "1a", 0.9654, 0.4524, 0.821]], "relaxed_in": "r²SCAN+U (U = 2.4 eV on Ni, 1.7 eV on Mn and 1 eV on V)", "starting_structure": "a calculated one from the Materials Project"}, "values": {"sites": {"Ni1": {"Vzz_1e21_V_per_m2": -3.65, "asymmetry": 0.53, "isotope": "61Ni", "quadrupole_coupling_size_MHz": 14.3, "highest_NQR_line_MHz": 7.47}, "Ni2": {"Vzz_1e21_V_per_m2": 1.4, "asymmetry": 0.23, "isotope": "61Ni", "quadrupole_coupling_size_MHz": 5.48, "highest_NQR_line_MHz": 2.76}, "Ni3": {"Vzz_1e21_V_per_m2": 2.4, "asymmetry": 0.62, "isotope": "61Ni", "quadrupole_coupling_size_MHz": 9.42, "highest_NQR_line_MHz": 5.0}, "Mn1": {"Vzz_1e21_V_per_m2": 3.78, "asymmetry": 0.79, "isotope": "55Mn", "quadrupole_coupling_size_MHz": 30.2, "highest_NQR_line_MHz": 8.26}, "Mn2": {"Vzz_1e21_V_per_m2": -3.89, "asymmetry": 0.86, "isotope": "55Mn", "quadrupole_coupling_size_MHz": 31.0, "highest_NQR_line_MHz": 8.4}, "V": {"Vzz_1e21_V_per_m2": -5.6, "asymmetry": 0.4, "Vzz_axis": "towards a neighbouring O", "isotope": "51V", "quadrupole_coupling_size_MHz": 7.05, "highest_NQR_line_MHz": 1.48}, "P1": {"Vzz_1e21_V_per_m2": 4.25, "asymmetry": 0.97}, "P2": {"Vzz_1e21_V_per_m2": 5.2, "asymmetry": 0.39}, "P3": {"Vzz_1e21_V_per_m2": -3.97, "asymmetry": 0.97}, "P4": {"Vzz_1e21_V_per_m2": -4.63, "asymmetry": 0.99}, "P5": {"Vzz_1e21_V_per_m2": -4.2, "asymmetry": 0.89}, "P6": {"Vzz_1e21_V_per_m2": 4.5, "asymmetry": 0.76}, "O1": {"Vzz_1e21_V_per_m2": 9.23, "asymmetry": 0.26, "isotope": "17O", "quadrupole_coupling_size_MHz": 5.71, "highest_NQR_line_MHz": 1.69}, "O2": {"Vzz_1e21_V_per_m2": 10.8, "asymmetry": 0.72, "isotope": "17O", "quadrupole_coupling_size_MHz": 6.67, "highest_NQR_line_MHz": 1.85}, "O3": {"Vzz_1e21_V_per_m2": 10.5, "asymmetry": 0.77, "isotope": "17O", "quadrupole_coupling_size_MHz": 6.52, "highest_NQR_line_MHz": 1.79}, "O4": {"Vzz_1e21_V_per_m2": 9.05, "asymmetry": 0.6, "isotope": "17O", "quadrupole_coupling_size_MHz": 5.6, "highest_NQR_line_MHz": 1.58}, "O5": {"Vzz_1e21_V_per_m2": 9.9, "asymmetry": 0.17, "isotope": "17O", "quadrupole_coupling_size_MHz": 6.13, "highest_NQR_line_MHz": 1.83}, "O6": {"Vzz_1e21_V_per_m2": -10.5, "asymmetry": 0.77, "isotope": "17O", "quadrupole_coupling_size_MHz": 6.49, "highest_NQR_line_MHz": 1.78}, "O7": {"Vzz_1e21_V_per_m2": 9.65, "asymmetry": 0.74, "isotope": "17O", "quadrupole_coupling_size_MHz": 5.97, "highest_NQR_line_MHz": 1.65}, "O8": {"Vzz_1e21_V_per_m2": 9.61, "asymmetry": 0.34, "isotope": "17O", "quadrupole_coupling_size_MHz": 5.95, "highest_NQR_line_MHz": 1.75}, "O9": {"Vzz_1e21_V_per_m2": 9.05, "asymmetry": 0.17, "isotope": "17O", "quadrupole_coupling_size_MHz": 5.6, "highest_NQR_line_MHz": 1.67}, "O10": {"Vzz_1e21_V_per_m2": 9.03, "asymmetry": 0.56, "isotope": "17O", "quadrupole_coupling_size_MHz": 5.59, "highest_NQR_line_MHz": 1.59}, "O11": {"Vzz_1e21_V_per_m2": 10.2, "asymmetry": 0.94, "isotope": "17O", "quadrupole_coupling_size_MHz": 6.32, "highest_NQR_line_MHz": 1.69}, "O12": {"Vzz_1e21_V_per_m2": 11.2, "asymmetry": 0.31, "isotope": "17O", "quadrupole_coupling_size_MHz": 6.96, "highest_NQR_line_MHz": 2.05}, "O13": {"Vzz_1e21_V_per_m2": 9.17, "asymmetry": 0.14, "isotope": "17O", "quadrupole_coupling_size_MHz": 5.68, "highest_NQR_line_MHz": 1.7}, "O14": {"Vzz_1e21_V_per_m2": -11.0, "asymmetry": 0.76, "isotope": "17O", "quadrupole_coupling_size_MHz": 6.78, "highest_NQR_line_MHz": 1.87}, "O15": {"Vzz_1e21_V_per_m2": -10.5, "asymmetry": 0.77, "isotope": "17O", "quadrupole_coupling_size_MHz": 6.53, "highest_NQR_line_MHz": 1.79}, "O16": {"Vzz_1e21_V_per_m2": 10.0, "asymmetry": 0.43, "isotope": "17O", "quadrupole_coupling_size_MHz": 6.2, "highest_NQR_line_MHz": 1.8}, "O17": {"Vzz_1e21_V_per_m2": 9.97, "asymmetry": 0.17, "isotope": "17O", "quadrupole_coupling_size_MHz": 6.17, "highest_NQR_line_MHz": 1.84}, "O18": {"Vzz_1e21_V_per_m2": 9.5, "asymmetry": 0.7, "isotope": "17O", "quadrupole_coupling_size_MHz": 5.88, "highest_NQR_line_MHz": 1.63}, "O19": {"Vzz_1e21_V_per_m2": -10.5, "asymmetry": 0.91, "isotope": "17O", "quadrupole_coupling_size_MHz": 6.47, "highest_NQR_line_MHz": 1.74}, "O20": {"Vzz_1e21_V_per_m2": 9.68, "asymmetry": 0.21, "isotope": "17O", "quadrupole_coupling_size_MHz": 5.99, "highest_NQR_line_MHz": 1.78}, "O21": {"Vzz_1e21_V_per_m2": 10.3, "asymmetry": 0.34, "isotope": "17O", "quadrupole_coupling_size_MHz": 6.36, "highest_NQR_line_MHz": 1.87}, "O22": {"Vzz_1e21_V_per_m2": 10.9, "asymmetry": 0.64, "isotope": "17O", "quadrupole_coupling_size_MHz": 6.74, "highest_NQR_line_MHz": 1.89}, "O23": {"Vzz_1e21_V_per_m2": -12.1, "asymmetry": 0.5, "isotope": "17O", "quadrupole_coupling_size_MHz": 7.48, "highest_NQR_line_MHz": 2.15}, "O24": {"Vzz_1e21_V_per_m2": 9.37, "asymmetry": 0.28, "isotope": "17O", "quadrupole_coupling_size_MHz": 5.8, "highest_NQR_line_MHz": 1.71}}}, "ground_state": {"method": "r²SCAN+U", "program": "our DFT code", "energy_above_hull_meV_per_atom": 118, "magnetic_order": "ferromagnetic", "kind_of_order_is_decided_in_this_method": false}, "notes_on_the_results": {"notes": ["By Löwdin's projections, V's d orbitals hold 3.08 electrons, and dxy + dx²−y² − (dxz + dyz)/2 − dz² is −0.06, with z along the axis of Vzz. These counts move charge from anions to cations, so they compare only between sites with like neighbours, and to about 0.03 electron. A positive imbalance makes Vzz more positive, but uneven p orbitals, which aren't counted, often outweigh it.", "The gradient at Ni1, Ni2 and Ni3 is less sure than the known error says. In our repeats of gradients over 0.3 × 10²¹ V/m² that passed our other checks, our DFT code's and VASP's sizes differed by over a quarter at 17 of 48 sites of Ni and 12 of 44 of Ir, against 4% of all others.", "Where the asymmetry is near 1, Vzz's sign and axis say little.", "The remaining notes are on the crystal's structure and ground state.", "The electrons with a U may settle in several states, and this is the lowest that a search found in this cell.", "Another order lies too close to the ground state for the kind of order to be decided.", "r²SCAN+U can leave a compound of trivalent Mn without a gap, and in another magnetic order, where the real one is an insulating antiferromagnet.", "The search for its ground state included starts in which octahedra of Mn had been given a Jahn–Teller distortion, and the lowest state came from those. Other distortions weren't searched for, so the crystal may be unstable against one.", "Its competing phases had fewer starts in their searches, so one with Mn may have a lower state too, which would raise the energy above the hull."]}, "run_times": {"this_property": ["Our DFT code, r²SCAN+U single point with electric field gradients (36 atoms, 120 k-points, spin-polarised): 6.1 min on 16 vCPUs (Intel Xeon).", "Our DFT code, r²SCAN+U single point (36 atoms, 120 k-points, spin-polarised): 8.1 min on 16 vCPUs (Intel Xeon).", "Together these used 3.8 vCPU-hours."]}}